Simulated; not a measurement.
{"formula": "Ni5ZrO4(BO3)2", "space_group": "Pmc2_1", "property": "effective masses", "method": {"name": "r²SCAN+U without spin–orbit coupling or phonons, as the bare bands' conductivity masses, averaged over each edge's carriers at 300 K", "program": "The DFT code and BoltzTraP2 26.3.1"}, "notes": ["A carrier's mass is the harmonic mean over directions.", "The distance to the next band is the least at one k-point, among the states within 0.1 eV of the edge.", "A density-of-states mass is that of one band with both spins which would hold as many carriers.", "The moments are held in their order, which a real crystal may have lost at 300 K. Another order, even of nearly the same energy, can halve or double a heavy mass.", "Values are capped at 50 mₑ. A heavier mass is only rough, and the interpolation's noise can make it far too light.", "These masses can depend strongly on the U, and with the same U two codes differed by a quarter in one of our tests. Real carriers in such a crystal may hop as small polarons, which are left out.", "The remaining notes are on the crystal's structure and ground state.", "In our tests on oxides of divalent Mn or Ni, the gap in r²SCAN with a U was mostly too narrow, by up to 1.8 eV.", "r²SCAN+U can choose the wrong magnetic order, or give one to a crystal that really has none."], "caution": "Some of these results are doubtful; see the notes after them.", "structure": {"cell": {"a": 3.116, "b": 9.248, "c": 12.38}, "sites": [["Ni", "2a", 0, 0.2311, 0], ["Ni", "2a", 0, 0.2346, 0.2767], ["Ni", "2a", 0, 0.2376, 0.5681], ["Ni", "2b", 0.5, 0.0112, 0.1665], ["Ni", "2b", 0.5, 0.237, 0.7774], ["Zr", "2b", 0.5, 0.4878, 0.3987], ["B", "2b", 0.5, 0.0288, 0.4217], ["B", "2b", 0.5, 0.4759, 0.1417], ["O", "2a", 0, 0.1382, 0.7072], ["O", "2a", 0, 0.1419, 0.1376], ["O", "2a", 0, 0.3502, 0.4269], ["O", "2a", 0, 0.3677, 0.8585], ["O", "2b", 0.5, 0.1018, 0.5187], ["O", "2b", 0.5, 0.1039, 0.3252], ["O", "2b", 0.5, 0.1221, 0.9218], ["O", "2b", 0.5, 0.3764, 0.6373], ["O", "2b", 0.5, 0.3966, 0.0463], ["O", "2b", 0.5, 0.4014, 0.2387]], "relaxed_in": "r²SCAN+U (U = 2.4 eV on Ni)", "starting_structure": "a calculated one from the Materials Project"}, "values": {"electron_mass_mₑ": 2.1, "electron_masses_by_direction_mₑ": {"along a": 0.75, "along c": 8.4, "along b": "over 50"}, "electron_density_of_states_mass_mₑ": 2.9, "effective_density_of_conduction_states_at_300_K_per_cm3": 1.2e+20, "conduction_bottom_at": "Γ", "distance_to_the_next_conduction_band_of_its_spin_eV": 0.0, "distance_to_the_conduction_bottom_of_the_other_spin_eV": 0.06, "hole_mass_mₑ": 3.6, "hole_masses_by_direction_mₑ": {"along a": 1.2, "along b": "over 50", "along c": "over 50"}, "hole_density_of_states_mass_mₑ": 5.4, "effective_density_of_valence_states_at_300_K_per_cm3": 3.2e+20, "valence_top_at": "Γ", "distance_to_the_next_valence_band_of_its_spin_eV": 0.0, "distance_to_the_valence_top_of_the_other_spin_eV": 0.57}, "ground_state": {"method": "r²SCAN+U", "program": "dft", "energy_above_hull_meV_per_atom": 51, "magnetic_order": "ferrimagnetic", "kind_of_order_is_decided_in_this_method": false}, "notes_on_the_results": {"notes": ["Electrons, whose edge lies at Γ: 0.75 mₑ along a, 8.42 along c and 730 along b, with a harmonic mean of 2.06. Their density-of-states mass, that of one band with both spins which would hold as many carriers as all their valleys do, is 2.89 mₑ. At the edge's own wavevector, the next band of its spin lies 0.09 eV higher. Among the states within 0.1 eV of the edge, that vertical distance falls to zero. The other spin's edge lies about 0.06 eV higher.", "Holes, whose edge lies at Γ: 1.22 mₑ along a, 140 along b and 510 along c, with a harmonic mean of 3.62. Their density-of-states mass, that of one band with both spins which would hold as many carriers as all their valleys do, is 5.42 mₑ. At the edge's own wavevector, the next band of its spin lies 0.01 eV lower. Among the states within 0.1 eV of the edge, that vertical distance falls to zero. The other spin's edge lies about 0.57 eV lower.", "The remaining notes are on the crystal's structure and ground state.", "The magnetic order is undecided, since the lowest states are too close to rank with confidence."], "on_the_method": {"known_error": "We have no test on magnets or on bands as narrow as its holes', whose masses depend strongly on the functional and the U, and whose real carriers often hop as small polarons."}}, "run_times": {"this_property": ["r²SCAN+U single point with band energies, 7 runs (36 atoms, 96 k-points, spin-polarised): from 68 s (bands at 40 k-points) to 2.6 min (bands at 160 k-points) on 16 vCPUs (AMD EPYC), summing to 15 min.", "BoltzTraP2, band interpolation and Boltzmann transport (36 atoms, 8 bands, 293 irreducible k-points): 5 s on 4 vCPUs (AMD EPYC).", "Together these used 4.0 vCPU-hours."]}}